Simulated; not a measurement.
{"formula": "RuIn3", "space_group": "P4_2/mnm", "property": "the band gap in the modified Becke–Johnson potential, a semilocal stand-in for a hybrid", "method": {"name": "the mBJ potential, starting from the crystal as relaxed in r²SCAN", "program": "VASP 6.6.1", "run_in": "mBJ", "in_general": "Tran and Blaha's potential (2009) is made for gaps. It is self-consistent on the ground state's structure and magnetic order, without spin–orbit coupling. In our tests against measured gaps, it erred by 0.2 eV without bias for 29 common s–p semiconductors, where r²SCAN was 0.55 too low. mBJ averaged 0.7 too low for wide-gap insulators, 0.4 for empty d shells and 1.3 for copper(I). Open d shells can be far off. VASP gives the potential and its levels, and our own scripts find the band edges.", "caveats": ["The authors of mBJ fitted its two parameters to the measured band gaps of 23 solids, and this crystal may have been among them."]}, "values": {"band_gap_in_mBJ_in_eV": 0.29, "excess_of_the_least_direct_gap_over_the_band_gap_in_mBJ_in_eV": 0.42}, "structure": {"cell": {"a": 7.023, "c": 7.298}, "sites": [["Ru", "4f", 0.1561, 0.1561, 0], ["In", "4c", 0, 0.5, 0], ["In", "8j", 0.3449, 0.3449, 0.2636]], "relaxed_in": "r²SCAN", "starting_structure": "a calculated one from the Materials Project"}, "notes_on_the_results": {"notes": ["Band gap in mBJ, by VASP, on the structure that r²SCAN gave: 0.29 eV, indirect, from a point near k = (0.46, 0.42, 0.5) to a point near k = (0, 0, 0.39). The least direct gap is 0.72 eV, at a point near k = (0.37, 0.37, 0). Here k is in the reciprocal axes of the conventional cell.", "The potential's strength c, which follows from the cell's mean of |∇ρ|/ρ, is 1.18. Becke and Johnson's own potential has c = 1.", "Band gap in r²SCAN itself, by our DFT code in the ground state: 0.39 eV, indirect, from a point near k = (0.46, 0.42, 0.5) to a point near k = (0, 0, 0.4)."]}, "run_times": {"this_calculation": ["VASP, mBJ ground state and band-edge search (16 atoms, 48 k-points): 17 min on 16 vCPUs (Intel Xeon)."]}}